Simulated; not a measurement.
{"formula": "BaMgF4", "space_group": "Cmcm", "property": "dielectric response", "method": {"name": "r²SCAN perturbation theory, at 0 K", "program": "dft", "known_error": "In our tests against measurements, in r²SCAN, electronic permittivities of main-group and closed-shell compounds were typically 4% too high (65 crystals)."}, "notes": ["The indices and the reflectance, at normal incidence, hold well below the gap and above the vibrations, and the polarisability is by Clausius and Mossotti's relation. A single permittivity is a mean over directions, and the single index and the reflectance follow from the mean electronic permittivity. The principal indices are listed lowest first, and the birefringence is their spread.", "Tensors have x along a and y in the plane of a and b, and a Born tensor is that of the atom at its site's listed position, with a row for each direction of the field. An element's sites are numbered in the structure's order.", "The listed frequencies are harmonic, at Γ and transverse, with each degenerate set given once, and a negative one is imaginary. Stability away from Γ wasn't calculated.", "The remaining notes are on the crystal's structure and ground state.", "A real form can lie above another if it is made at high pressure or temperature. DFT can also misrank two forms, as r²SCAN puts rutile above anatase, and hcp Co above bcc.", "The gap of a halide in r²SCAN is typically 25 to 35% too narrow, by our tests."], "caution": "Some of these results are doubtful; see the notes after them.", "structure": {"cell": {"a": 4.153, "b": 14.263, "c": 5.751}, "sites": [["Ba", "4c", 0, 0.3563, 0.25], ["Mg", "4c", 0, 0.0914, 0.25], ["F", "4a", 0, 0, 0], ["F", "4c", 0, 0.5843, 0.25], ["F", "8f", 0, 0.1869, 0.0114]], "relaxed_in": "r²SCAN", "starting_structure": "a calculated one from the Materials Project"}, "values": {"static_permittivity": null, "electronic_permittivity": 2.26, "ionic_permittivity": null, "refractive_index": 1.5, "principal_refractive_indices": [1.487, 1.511, 1.513], "birefringence": 0.026, "reflectance_below_the_gap": 0.04, "electronic_polarisability_Å3_per_formula_unit": 6.02, "static_permittivity_tensor": null, "electronic_permittivity_tensor": [[2.29, 0, 0], [0, 2.21, 0], [0, 0, 2.28]], "born_charges_e": [{"site": "Ba", "mean": 2.64, "tensor": [[2.8, 0, 0], [0, 2.43, 0], [0, 0, 2.7]]}, {"site": "Mg", "mean": 1.99, "tensor": [[2.0, 0, 0], [0, 1.93, 0], [0, 0, 2.05]]}, {"site": "F1", "mean": -1.1, "tensor": [[-0.97, 0, 0], [0, -1.2, -0.09], [0, -0.1, -1.13]]}, {"site": "F2", "mean": -1.14, "tensor": [[-1.28, 0, 0], [0, -0.94, 0], [0, 0, -1.19]]}, {"site": "F3", "mean": -1.2, "tensor": [[-1.27, 0, 0], [0, -1.11, -0.11], [0, -0.14, -1.21]]}], "infrared_active_frequencies_cm-1": [-72, 80, 100, 137, 162, 203, 216, 247, 293, 299, 332, 360, 370, 449, 551, 560], "permittivity_that_each_adds": null, "other_optical_frequencies_cm-1": [82, 82, 85, 161, 166, 171, 195, 208, 223, 275, 284, 285, 327, 336, 349, 499, 516], "highest_polar_longitudinal_frequency_cm-1": 611}, "measured": ["Measured on BaMgF4 (Cmc21): refractive index 1.4678 (at 532 nm, along c).", "Measured on BaMgF4 (Cmc21): refractive index 1.4436 (single crystal, least principal value).", "Measured on BaMgF4 (Cmc21): refractive index 1.4678 (single crystal, at 532 nm, middle principal value, 298 K)."], "ground_state": {"method": "r²SCAN", "program": "dft", "energy_above_hull_meV_per_atom": 12, "magnetic_order": "none"}, "notes_on_the_results": {"notes": ["The static permittivity is too unsure to count as a result. A vibration at Γ is imaginary, at 72i cm⁻¹, so in r²SCAN the crystal would distort, unless zero-point motion or heat holds it. The ions' response holds only at a minimum. Moving the atoms along the vibration at 72i cm⁻¹ would lower the space group to Cmc2_1. From the electrons and the real vibrations alone, the static permittivity would be 10.5 along a, 13.9 along b and 7.83 along c, with a mean of 10.7. That leaves out a polar vibration that came out imaginary or at zero, so a real crystal's value may be far higher for a field along that vibration's dipole.", "The lowest optical vibration's kinetic energy is 90% F, and the highest one's 72% F and 28% Mg.", "By site, the lowest vibration's kinetic energy is 70% F1 and 18% F3.", "The structure's symmetry forbids piezoelectricity.", "The remaining notes are on the crystal's structure and ground state.", "Another structure of this formula, a measured one (COD 2104451) in space group Cmc2_1, lies 8 meV per atom below the crystal."]}, "run_times": {"this_property": ["r²SCAN DFPT Γ-point phonons, permittivity and Born charges with their ground state (12 atoms, 48 k-points, further k-points of its own for the field's response): 20 s on 16 vCPUs (AMD EPYC)."]}}